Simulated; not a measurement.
{"formula": "K4CdBi2", "space_group": "C222_1", "property": "Bader charges", "method": {"name": "r²SCAN+rVV10, with Bader's analysis of the density", "program": "our DFT code", "known_error": "In our tests on over 100 crystals, our DFT code's and VASP's mean charges of an element differed by 0.01 e in the median, and by about 0.3 e at most, in perchlorates, where our DFT code's match a calculation with all the electrons."}, "notes": ["A Bader charge is not an oxidation state: in a salt it's usually smaller, and in an alloy it also counts how the atoms share the space.", "Our own script averages the atoms' charges, and gives any maximum of the density on a bond between two like atoms of a non-metal or metalloid to those atoms.", "The values leave out spin–orbit coupling.", "The remaining notes are on the crystal's structure and ground state.", "The ground state's two gaps alone don't show whether spin–orbit coupling has inverted the bands.", "Without spin–orbit coupling, the gap in r²SCAN+rVV10 of a compound of Pb, Bi or Po can be far wider than the real one, as it is in PbTe and Bi₂Te₃.", "With spin–orbit coupling a gap in r²SCAN+rVV10 is usually too narrow, unless the bands are inverted, so it needn't be nearer the real one than the gap without."], "values": {"mean_charges_e": {"K": 0.74, "Cd": -0.24, "Bi": -1.36}, "mean_basin_volumes_Å3": {"K": 26.6, "Cd": 44.3, "Bi": 69.8}}, "structure": {"cell": {"a": 6.322, "b": 10.507, "c": 17.545}, "sites": [["K", "4a", 0.1368, 0, 0], ["K", "4b", 0, 0.9959, 0.25], ["K", "8c", 0.1233, 0.3366, 0.8984], ["Cd", "4b", 0, 0.3366, 0.25], ["Bi", "8c", 0.136, 0.3238, 0.103]], "relaxed_in": "r²SCAN+rVV10", "starting_structure": "a guess, made by putting other elements into another crystal's structure, and relaxing or resizing it with learned potentials"}, "ground_state": {"method": "r²SCAN+rVV10", "program": "our DFT code", "energy_above_hull_meV_per_atom": 8, "magnetic_order": "none"}, "run_times": {"this_property": ["Our DFT code, r²SCAN+rVV10 single point with Bader charges (14 atoms, 72 k-points): 49 s on 4 vCPUs (Intel Xeon)."]}}